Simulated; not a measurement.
{"material": "amorphous Zn₅₉In₃₃Ga₈ oxide", "family": "amorphous oxide semiconductors", "design": {"base": "Zn", "second": "Ga", "second_percent": 8, "third": "In", "third_percent": 33, "fourth": null, "fourth_percent": 0}, "nominal_atomic_percent": {"Ga": 3.63, "In": 14.97, "O": 54.65, "Zn": 26.76}, "method": "One cell of this glass, which learned potentials quenched from the melt and DFT then relaxed. One cell's values scatter about the glass's. Springs kept the hot anions from pairing. So fast a quench leaves more disorder than a real glass has, and the composition may really crystallise or unmix. VASP then calculated the cells in r²SCAN+rVV10 at one k-point, without spin. A cell counts as relaxed if no force is over 0.15 eV/Å. A learned potential proposes how the ions follow a strain or a field, and directions in which it slides are pinned. That can leave one cell's modulus a fifth too high. The moduli are Voigt's averages, an upper bound. Neighbours are counted within 1.32 times the cation's usual distance to its three nearest anions, and their means are over the cations. The mean bond length averages each kind of bond's median. The formation energy is from the elements' crystals and molecules, whose runs had their own cutoff and k-meshes, with no correction. The electrons' responses are plain r²SCAN's. ε∞ is from our DFT code, by perturbation theory on a 3×3×3 mesh, with the cells as VASP had relaxed them. The ions' part of κ is VASP's, with Born charges from a finite field at one k-point. The spectrum is VASP's, of independent electrons on a 3×3×3 mesh, with the empty bands raised by HSE06's shift. Tauc's line is fitted where α is 30,000 to 200,000 per cm, and no gap is given where it ends well below the cells' lowest transitions. The index is at 633 nm, from our DFT code's ε∞, with that spectrum's dispersion.", "check_against_measurements": {"summary": "Against measurements on dense films and bulk glasses of oxides and oxynitrides, this method's mean error, and its root-mean-square error in a change, were: density 1% low and 5% (45 cases); Young's modulus 18% low and 21% (29 cases); index 1% high and 3% (34 cases); dielectric constant κ 3% low and 37% (76 cases); Tauc gap 13% low and 23% (31 cases, and 1 with no value). Over amorphous materials of all sorts, they were 1% high and 2% for 50 bond lengths, and 1% high and 13% for 53 coordination numbers. No formation energy or thermal conductivity was compared. Those cases had ε∞ from VASP's finite field at one k-point, so the index and κ with our DFT code's ε∞ haven't been compared with measurements.", "properties": {"density": {"bar": "met", "least_change_taken_as_resolved": "12%"}, "Young's modulus": {"bar": "missed, with an error in a change of 21% (23% among films), against a bar of 11% and 64% for predicting no change", "least_change_taken_as_resolved": "26%"}, "refractive index": {"bar": "missed, with an error in a change of 4.1% among films, against a bar of 3.5% and 19% for predicting no change", "least_change_taken_as_resolved": "7%"}, "dielectric constant κ": {"bar": "missed, with an error in a change of 37% (45% among films), against a bar of 15% and 90% for predicting no change", "least_change_taken_as_resolved": "57%"}, "mean bond length": {"bar": "missed, with an error in a change of 2.7% among films, against a bar of 2% and 22% for predicting no change", "least_change_taken_as_resolved": "4%"}, "mean coordination number": {"bar": "missed, with an error in a change of 13% (15% among films), against a bar of 10% and 69% for predicting no change", "least_change_taken_as_resolved": "17%"}}}, "atoms_in_the_cell": {"Ga": 3, "In": 15, "O": 54, "Zn": 27}, "density_g_per_cm3": 5.906, "youngs_modulus_gpa": 86.286, "mean_coordination": 4.467, "mean_bond_length_angstrom": 2.039, "formation_energy_ev_per_atom": -1.635, "static_dielectric_constant": 12.07, "refractive_index": 2.165, "bulk_modulus_gpa": 86.744, "shear_modulus_gpa": 32.336, "electronic_dielectric_constant": 4.325, "hse06_gap_between_levels_at_gamma_ev": 2.227, "failures": [], "structure_from_the_learned_potential": {"cubic_cell_side_angstrom": 10.903, "positions_angstrom": {"Ga": [[9.104, 0.257, 6.902], [4.261, 0.756, 1.394], [4.369, 3.946, 1.938]], "In": [[10.17, 5.729, 4.48], [2.554, 6.348, 5.385], [6.569, 2.259, 6.589], [3.366, 1.091, 7.524], [5.376, 7.145, 8.76], [5.917, 10.745, 3.859], [9.359, 10.786, 3.069], [8.121, 8.846, 8.625], [8.575, 8.355, 5.189], [7.986, 5.091, 1.634], [1.739, 3.695, 7.751], [1.51, 4.005, 2.813], [0.56, 1.13, 5.506], [0.305, 0.532, 9.049], [3.48, 8.935, 3.746]], "O": [[5.688, 1.655, 4.869], [3.244, 5.335, 1.382], [6.707, 1.867, 10.33], [4.369, 6.566, 6.956], [0.104, 10.558, 7.031], [0.343, 6.697, 0.477], [1.2, 5.171, 6.321], [9.469, 6.761, 6.267], [1.194, 7.659, 8.125], [5.043, 5.073, 9.443], [3.278, 9.869, 7.758], [0.575, 2.445, 3.798], [6.192, 3.901, 1.613], [9.068, 10.713, 8.86], [9.252, 0.987, 5.094], [5.246, 8.85, 2.485], [1.924, 8.4, 5.193], [6.007, 0.702, 1.985], [3.642, 3.212, 6.88], [2.04, 4.498, 9.605], [2.137, 1.675, 9.067], [3.874, 2.481, 0.837], [7.33, 6.833, 8.087], [8.369, 1.942, 7.527], [9.968, 9.682, 1.412], [10.182, 2.022, 10.068], [8.052, 4.53, 10.552], [4.27, 10.479, 10.838], [0.269, 2.377, 7.184], [2.647, 0.974, 5.582], [1.293, 0.995, 1.132], [9.467, 4.53, 2.887], [9.282, 7.71, 9.883], [3.542, 0.148, 3.012], [10.17, 4.94, 8.63], [0.74, 3.659, 0.943], [1.999, 8.614, 2.184], [5.097, 9.354, 5.268], [6.036, 9.255, 8.865], [7.736, 7.103, 1.457], [6.523, 4.261, 6.894], [4.013, 6.869, 4.082], [7.996, 9.675, 6.646], [1.221, 5.892, 3.6], [9.12, 4.148, 5.53], [9.878, 7.703, 3.673], [7.104, 6.898, 4.729], [7.71, 9.639, 3.67], [0.428, 10.573, 3.853], [3.467, 3.565, 3.497], [3.895, 7.64, 10.234], [5.45, 0.864, 7.785], [1.158, 9.732, 10.041], [8.91, 1.797, 2.246]], "Zn": [[5.715, 0.279, 9.677], [4.756, 4.669, 7.468], [3.377, 5.618, 10.378], [6.268, 3.827, 10.254], [10.466, 2.072, 1.058], [0.035, 6.342, 7.468], [4.634, 8.637, 0.773], [0.95, 9.966, 1.067], [2.132, 2.581, 10.818], [5.366, 7.275, 5.398], [1.736, 0.891, 3.005], [1.571, 9.138, 6.958], [1.805, 6.716, 1.789], [8.428, 1.627, 9.533], [0.356, 7.926, 9.81], [0.253, 4.928, 10.416], [2.997, 9.363, 9.589], [3.838, 2.333, 4.887], [0.619, 8.636, 3.715], [8.572, 5.912, 9.349], [9.475, 7.875, 1.053], [5.237, 9.838, 7.108], [6.855, 7.877, 2.925], [9.615, 3.519, 7.313], [7.76, 5.602, 6.299], [7.151, 2.064, 1.419], [9.392, 2.839, 4.017]]}}, "structure_relaxed_by_dft": {"cubic_cell_side_angstrom": 10.864, "positions_angstrom": {"Ga": [[9.048, 0.255, 6.889], [4.238, 0.765, 1.384], [4.363, 3.963, 1.951]], "In": [[10.142, 5.718, 4.484], [2.554, 6.309, 5.383], [6.552, 2.262, 6.546], [3.376, 1.078, 7.502], [5.33, 7.132, 8.73], [5.881, 10.702, 3.826], [9.317, 10.746, 3.047], [8.094, 8.809, 8.604], [8.541, 8.34, 5.177], [7.984, 5.067, 1.628], [1.71, 3.661, 7.711], [1.494, 4.008, 2.81], [0.543, 1.095, 5.483], [0.295, 0.535, 9.013], [3.477, 8.89, 3.75]], "O": [[5.666, 1.649, 4.838], [3.226, 5.337, 1.382], [6.665, 1.87, 10.293], [4.333, 6.543, 6.926], [0.085, 10.48, 7.0], [0.332, 6.665, 0.483], [1.168, 5.132, 6.277], [9.447, 6.771, 6.266], [1.27, 7.594, 8.097], [5.013, 5.071, 9.42], [3.3, 9.827, 7.719], [0.582, 2.439, 3.799], [6.189, 3.907, 1.636], [9.026, 10.677, 8.851], [9.198, 0.979, 5.07], [5.228, 8.811, 2.48], [1.911, 8.356, 5.165], [5.998, 0.68, 1.949], [3.616, 3.193, 6.846], [2.013, 4.483, 9.553], [2.132, 1.664, 9.031], [3.872, 2.502, 0.832], [7.281, 6.816, 8.05], [8.33, 1.94, 7.508], [9.941, 9.646, 1.4], [10.157, 2.043, 10.026], [8.033, 4.49, 10.51], [4.224, 10.438, 10.796], [0.247, 2.329, 7.163], [2.624, 0.95, 5.572], [1.315, 1.002, 1.124], [9.471, 4.522, 2.876], [9.272, 7.661, 9.816], [3.551, 0.157, 3.027], [10.127, 4.91, 8.592], [0.738, 3.656, 0.944], [2.027, 8.599, 2.159], [5.09, 9.305, 5.249], [6.022, 9.216, 8.872], [7.717, 7.07, 1.42], [6.499, 4.251, 6.894], [4.004, 6.818, 4.065], [7.912, 9.642, 6.634], [1.22, 5.895, 3.596], [9.069, 4.143, 5.512], [9.827, 7.675, 3.652], [7.103, 6.856, 4.7], [7.681, 9.607, 3.661], [0.425, 10.534, 3.825], [3.444, 3.572, 3.506], [3.854, 7.609, 10.197], [5.454, 0.863, 7.754], [1.134, 9.695, 9.989], [8.881, 1.797, 2.236]], "Zn": [[5.703, 0.262, 9.659], [4.722, 4.643, 7.454], [3.327, 5.613, 10.332], [6.223, 3.817, 10.22], [10.437, 2.069, 1.06], [0.045, 6.325, 7.46], [4.572, 8.606, 0.782], [0.967, 9.94, 1.06], [2.131, 2.596, 10.765], [5.367, 7.216, 5.373], [1.748, 0.903, 3.002], [1.59, 9.101, 6.931], [1.801, 6.703, 1.783], [8.391, 1.643, 9.51], [0.384, 7.88, 9.766], [0.215, 4.889, 10.378], [2.975, 9.336, 9.546], [3.806, 2.309, 4.859], [0.612, 8.598, 3.682], [8.519, 5.875, 9.294], [9.464, 7.836, 1.031], [5.282, 9.808, 7.075], [6.847, 7.851, 2.894], [9.566, 3.505, 7.287], [7.73, 5.591, 6.29], [7.127, 2.068, 1.413], [9.348, 2.835, 4.006]]}}, "run_times": ["r²SCAN response to a field in our DFT code, 4 runs (97 to 104 atoms): 27 to 40 s each on one H100."]}